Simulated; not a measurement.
{"formula": "KPtGe2", "space_group": "Cmcm", "property": "orbital make-up of the electronic states", "method": {"name": "r²SCAN, with Löwdin's projections of the states", "program": "our DFT code", "known_error": "In our tests on 61 crystals, our DFT code and VASP agreed within 0.05 eV on a centre and 1 point on a share nine times in ten, but another choice of orbitals often changes a share by 10 to 60% of itself, and typically moves a centre by 0.1 eV, or by 0.3 for an early metal's d and 0.7 for a metal's p."}, "notes": ["Our DFT code projects the states on free atoms' orbitals, made orthogonal by Löwdin's method, and our own script averages over energy, so counts and shares are approximate.", "A shell's centre is the mean energy of the middle 80% of its filled states, over all its element's atoms, and its marks are the means around their 10% and 90% points. Its count includes its share of the bonds, so a formally empty shell has one too.", "Energies are from the Fermi level, and states are counted down to −12 eV, or −17 for K 3p, Ge 4s and Ge 4p. A shell may have gaps between its marks, so its centre is a mean and needn't be a level. Weight in a distant band can pull a mark far out, and the centre too.", "Densities of states are of both spins, and are converged to about 5%, except beside narrow peaks and in dips. Those at the Fermi level are averaged over about 0.1 eV, so beside a steep edge they take in its tail.", "The empty d shell of K isn't projected on, though those of Ca, Sr and Ba are. So the other atoms' figures take in part of that weight, and can read up to about a fifth higher than they would beside one of those three.", "The rest of the states lies in shells that aren't named, such as most elements' outer s, or in no orbital, as between the atoms. Most metals' empty p shells aren't projected on, so their neighbours' counts and shares take in part of that weight.", "These states are calculated without spin–orbit coupling, which would split Pt 5d."], "values": {"filled_shells": {"K 3p": {"electrons_per_atom": 6.0, "centre_eV": -14.73, "lower_mark_eV": -14.9, "upper_mark_eV": -14.6}, "Pt 5d": {"electrons_per_atom": 9.0, "centre_eV": -3.74, "lower_mark_eV": -5.9, "upper_mark_eV": -1.8}, "Ge 4s": {"electrons_per_atom": 1.6, "centre_eV": -8.11, "lower_mark_eV": -11.0, "upper_mark_eV": -2.1}, "Ge 4p": {"electrons_per_atom": 2.7, "centre_eV": -3.05, "lower_mark_eV": -7.5, "upper_mark_eV": -0.5}}, "states_at_the_fermi_level_per_eV_per_atom": 0.34, "mean_states_per_eV_per_atom_in_ranges_from_the_fermi_level": {"−1.5 to 0 eV": 0.45, "−0.3 to 0 eV": 0.39, "0 to 0.3 eV": 0.32, "0 to 1.5 eV": 0.29}, "shares_at_the_fermi_level_percent": {"Ge 4p": 66, "Pt 5d": 19, "Ge 4s": 7, "the rest": 8}, "states_at_the_fermi_level_per_eV_per_atom_of_its_element": {"Pt 5d": 0.26, "Ge 4s": 0.051, "Ge 4p": 0.45}}, "structure": {"cell": {"a": 4.073, "b": 12.62, "c": 7.268}, "sites": [["K", "4c", 0, 0.045, 0.25], ["Pt", "4c", 0, 0.7766, 0.25], ["Ge", "8f", 0, 0.3256, 0.0522]], "relaxed_in": "r²SCAN", "starting_structure": "a calculated one from the Alexandria database"}, "ground_state": {"method": "r²SCAN", "program": "our DFT code", "energy_above_hull_meV_per_atom": 16, "magnetic_order": "none"}, "notes_on_the_results": {"notes": ["Within 1.5 eV of the Fermi level the density of states, per eV and atom and averaged over about 0.1 eV, is highest (0.53) at −0.60 eV. Within 1.5 eV of the Fermi level it is lowest (0.22) at +1.05 eV."]}, "run_times": {"this_property": ["Our DFT code, r²SCAN single point with density of states (8 atoms, 405 k-points, 2,601-point k-mesh for the density of states): 18 s on 16 vCPUs (AMD EPYC)."]}}